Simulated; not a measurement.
{"formula": "MoS2", "space_group": "P6_3/mmc", "property": "point defect", "of": {"defect": "Nb on Mo's site"}, "method": {"name": "DD-RSH-CAM supercell at one k-point, with the atoms relaxed from where r²SCAN+rVV10 left them after a search in PBEsol, and corrected for its size, with r²SCAN+rVV10's changes of energy in a larger supercell of 114 atoms", "program": "VASP 6.6.1, with our DFT code for the band gap and the permittivities, and pydefect 0.10.1 for the correction", "known_error": "Four deep acceptors' levels were 0.4 to 1.2 eV deeper than measured; those tests had no larger supercell and no relaxation in the hybrid."}, "notes": ["Charges from +1 to −1 were calculated, in a supercell of 54 atoms whose images lie 9.5 Å apart. There, at one mean-value k-point, away from Γ, VASP relaxed nine defect structures with PBEsol, and then, with r²SCAN+rVV10, the best at each charge that the defect held. A relaxation stops, often at its first step in the second functional, once it is predicted to gain under 4 meV more in the first or 8 meV in the second, and that gain is counted. One that runs out of steps may have up to 50 meV left. The size correction (after Kumagai and Oba) uses a static permittivity of 5.6 to 14.8 by axis.", "Where Nb has a partly filled d or f shell, its levels are less sure, since its starting structures and spins are r²SCAN's, and a hybrid too can misplace such a shell.", "Only the nearest neighbours are listed, so longer bonds may be left out."], "caution": "Some of these results are doubtful; see the notes after them.", "structure": {"cell": {"a": 3.176, "c": 12.514}, "sites": [["Mo", "2b", 0, 0, 0.25], ["S", "4f", "1/3", "2/3", 0.1258]], "relaxed_in": "r²SCAN+rVV10", "starting_structure": "a calculated one from the Materials Project"}, "values": {"host_band_gap_eV": 1.39, "stable_charges": [0, -1], "transition_levels": [{"charges": "0/-1", "above_valence_band_eV": null, "below_conduction_band_eV": null}]}, "ground_state": {"method": "r²SCAN+rVV10", "program": "our DFT code", "energy_above_hull_meV_per_atom": 5, "magnetic_order": "none"}, "notes_on_the_results": {"notes": ["The perfect crystal gains by a distortion that a defect or a carrier set off in another calculation, so it is probably unstable at 0 K, and these numbers are for the undistorted form.", "VASP then relaxed the perfect cell and three of the defect's structures in DD-RSH-CAM, on the same lattice but without dispersion forces. The perfect cell's atoms moved by up to 0.03 Å, which gained 0.23 eV, and the defect's structures were given the same moves beforehand. The valence-band top is the perfect cell's highest level, moved by r²SCAN's step from its k-point to the true top. The gap of 1.39 eV is DD-RSH-CAM's by our DFT code on r²SCAN's structure, less the 0.08 eV by which relaxing narrowed it at the cell's k-point. DD-RSH-CAM's share of exact exchange falls from 100% at short range to 8% at long range, which is the inverse of the crystal's electronic permittivity, and is half way between at 0.3 Å. Where a band edge is made of d levels whose shell isn't full, DD-RSH-CAM's gap can be far too wide: by 1 to 3 eV in the monoxides from MnO to NiO (Liu et al., 2020, J. Phys.: Condens. Matter 32, 015502). In our tests it is 0.7 eV too wide in TiO₂, whose shell is empty, and in LiCoO₂, whose cobalt has no moment, it is 6.5 eV where HSE06 gives 4.2.", "A carrier is widely spread in the hybrid. In so small a cell its exchange with itself and the size correction then make its level too deep, so that isn't settled. In our tests such acceptors came out 0.15 to 0.35 eV deeper than measured.", "With r²SCAN+rVV10, VASP also relaxed the states that are stable or nearly so in a larger supercell, of 114 atoms whose images lie 13.8 Å apart, and corrected them likewise. That changed their energies by −0.04 eV at +1, −0.05 eV at 0 and −0.07 eV at −1. DD-RSH-CAM wasn't run in that cell, and its energies at those charges are given the same changes.", "As the Fermi level rises through the gap, the defect's charge goes from 0 to −1. (0/−1) isn't settled, and came out 0.21 eV above the valence-band top and 1.18 eV below the conduction-band bottom. No positive state was found to be stable in the gap (though the crossing (+1/0) lies only 0.08 eV inside the valence band).", "Counting from the valence-band top, the study from r²SCAN+rVV10's energies, in HSE06's gap of 1.4 eV, has (0/−1) shallow, about 0.091 eV from the valence-band top by a hydrogen-like model.", "At a charge of 0, with one unpaired electron and 74% of the atoms' spin on seven Mo and one Nb, it has 6 S at 2.43 Å, where Mo had 6 S at 2.39 Å. At a charge of −1, it has 6 S at 2.44 Å, where Mo had 6 S at 2.39 Å.", "The defect's own relaxation in DD-RSH-CAM gained 0.00 eV at +1, 0.00 eV at 0 and 0.00 eV at −1. At a charge of 0 a carrier has a wide orbital, which in so small a cell gains up to 0.16 eV too much by exchange with itself, so it may be bound that much less.", "The following capture's numbers are only for information, and aren't settled, since its level isn't. At a charge of 0 the defect can capture an electron from the conduction-band bottom, which frees 1.18 eV. The atoms then move, by 0.9 amu^½ Å in mass-weighted distance, and give 0.01 eV to phonons, so the emission peaks at 1.16 eV. They relax too little within the cell for the phonons' energy to be told from noise, but by a classical estimate the band is 0.06 eV wide at half its height at 300 K. As it came, that energy is 44 meV, for a Huang–Rhys factor of 0.3, which is only for information. The two states' parabolas cross 23.5 eV up, which is the classical barrier to capture without light. Any error in DD-RSH-CAM's gap passes into these energies.", "The remaining notes are on the crystal's structure and ground state.", "The crystal lies 5 meV per atom above another structure of this formula, a measured one (COD 1531960) in space group P6_3/mmc too but with its atoms arranged differently.", "At its size, the gap in r²SCAN+rVV10 is typically 20 to 40% too narrow, by our tests, and can be under half the real one."]}, "run_times": {"this_property": ["Our DFT code, r²SCAN DFPT permittivity and Born charges with their ground state (6 atoms, 243 k-points, 243-point k-mesh for the density and further k-points of its own for the field's response): 10 s on 4 vCPUs (AMD EPYC 9R45).", "Our DFT code, RPA@r²SCAN dielectric matrix at one q-point with its ground state (6 atoms, 9 k-points, 981 empty bands, 150 eV screening cutoff): 7 s on 16 vCPUs (AMD EPYC).", "Our DFT code, DD-RSH-CAM single point (6 atoms, 243 k-points): 14 s on 16 vCPUs (AMD EPYC).", "Our DFT code, DD-RSH-CAM's screened stand-in single point with band energies (6 atoms, 243 k-points, bands at 3 k-points): 37 s on 16 vCPUs (AMD EPYC).", "Our DFT code, r²SCAN single point, 2 runs (6 atoms): 3 s (98 k-points) and 3 s (432 k-points) on 4 vCPUs.", "Our DFT code, r²SCAN single point with band energies, 4 runs (6 atoms): from 3 s (98 k-points, bands at 6 k-points) to 6 s (243 k-points, bands at 4 k-points) on 4 vCPUs, summing to 18 s.", "Our DFT code, HSE06 single point with band energies (6 atoms, 243 k-points, bands at 3 k-points): 27 s on 16 vCPUs (AMD EPYC).", "Our DFT code, r²SCAN DFPT Γ-point phonons, permittivity and Born charges with their ground state (6 atoms, 243 k-points, 243-point k-mesh for the density and further k-points of its own for the field's response): 13 s on 16 vCPUs (AMD EPYC).", "pydefect, finite-size charge corrections, 15 runs: 2 to 3 s each on 4 vCPUs, summing to 31 s.", "Its runs, timed or not, include those on the perfect crystal, and the semilocal search for the defect's structures."]}}